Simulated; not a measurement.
{"reaction": "[Ga(H₂O)₆]³⁺ + C₆H₄O₂²⁻ ⇌ [Ga(C₆H₄O₂)(H₂O)₄]⁺ + 2 H₂O", "what": "Binding of C₆H₄O₂²⁻, to give Ga(III) with 1 × catecholate, at a net charge of +1", "ligand": {"name": "catecholate", "as_a_neutral_molecule": "C₆H₆O₂", "SMILES_without_its_movable_protons,_and_with_its_donors_numbered": "[O-:1]c1ccccc1[O-:2]"}, "about": "An equilibrium in water at 25 °C and infinite dilution, of the sort that decides what wet etches, cleans and polishes dissolve and keep in solution. A complex here has one central atom, and is given in its lowest form found, with whatever number of bound waters that has. Ions and ligands are crossed to fill series, so many of these species would really precipitate, polymerise or react further, or form too slowly to be seen, and none of that is considered.", "series": ["Binding of C₆H₄O₂²⁻, to give M(III) with 1 × catecholate, at a net charge of +1", "Binding of L, with a charge of −2, to give Ga(III) with 1 × L, at a net charge of +1", "Binding of C₆H₄O₂²⁻, to give Ga(III) with n × catecholate, at a net charge of +3 − 2n"], "method": {"solvent": "There are two models of the water, both inside a continuum. The fuller one gives each solute 12 explicit outer waters, beyond any that are bound to its centre. The other has no outer waters. The continuum has no hydrogen bonds, and hydrates small or highly charged ions too weakly, so without outer waters a reaction that neutralises charge is often too favourable by many powers of ten.", "structures": "The learned potential OrbMol-v2, with a cheap continuum and corrections from DFT, searched the number of bound waters, the donors, the protons' places, the shape and the conformation. The lowest forms were then relaxed in B3LYP-D4 by PySCF, in C-PCM water with SMD's radii, with def2-SVP on H to F, def2-TZVP on heavier atoms (less the main groups' f functions), and diffuse functions on N, chalcogens and halogens. They were ranked by their free energy in ωB97M-V, the main method, less 8 kJ/mol for each bound water, which is our estimate of its gain from outer waters. The lowest was given outer waters, as were any close second and any likely form with one or two more bound waters, which may last only among outer ones. The lowest of those was then taken, by that method and the potential's vibrations, or by DFT's own where those were in doubt. It's used in every method. The model with no outer waters uses the form from which that cluster was begun, which needn't be its own lowest. Except under its clusters, a species is described below as it is with no outer waters.", "outer_waters": "The learned potential searched about 250 arrangements of the outer waters on that form, and B3LYP-D4 relaxed the whole of the likeliest cluster in which the solute keeps its protons and ligands. Its vibrations are from one-sided differences of DFT's forces, less the potential's estimate of their anharmonic error. A solute X has the chemical potential of X(H₂O)₁₂, less that of (H₂O)₁₂ at a twelfth of the liquid's concentration. One minimum so stands for the liquid's many arrangements. Bound waters may come off as it relaxes, which leaves more than 12 outer ones, and those further ones are subtracted at water's own chemical potential. The solute's conformation isn't searched again among the waters, so it may keep an inner hydrogen bond that they would really open. A free ligand, or an ion with only water's ligands, usually has the mean of two or three independent searches. Any CCSD(T) value with outer waters is ωB97M-V's, plus what CCSD(T) changes in the reaction without them, in which each proton is for this counted as H₃O⁺ less H₂O. There is none if a species has another form among the waters.", "free_energies": "All methods share the terms for nuclear motion: a rigid rotor with B3LYP-D4's unscaled harmonic vibrations, from differences of its forces, with Grimme's free-rotor entropy for modes under about 100 cm⁻¹. Small imaginary wavenumbers, which waters' nearly free turns often give, count as real. The terms include the spin's multiplicity and the symmetry number, which for a complex and its clusters is that of its donors on the nearest ideal polyhedron, halved if it's chiral and its ligand isn't. A linear complex has the whole molecule's, if that is larger. Other forms, conformers and orbital degeneracy aren't counted. Solutes are at 1 mol/L, and water is the pure liquid.", "energies": "Final energies are single points by PySCF, in the def2-TZVPD basis with density fitting, in SMD's continuum of water at 25 °C, with SMD18's radii for Br and I and at least 2 Å for each metal. Elements past Kr have def2's scalar-relativistic core potentials, and there is no other relativity, no spin–orbit coupling and no counterpoise correction. The second continuum is C-PCM, with 1.2 times the van der Waals radii (1.32 Å for H, and at least 2.4 Å for metals) and no surface tensions. The values in a vacuum are on the same structures. There most ions with two or more negative charges don't bind their last electrons, which only the basis holds in. CCSD(T) is a composite estimate of its basis limit in a vacuum, with ωB97M-V's solvation energy added: Hartree–Fock in quadruple zeta, MP2's correlation extrapolated from triple and quadruple zeta (both by PySCF), and Psi4's DLPNO-CCSD(T) less its local MP2 in triple zeta, with its normal cut-offs, but for a tight one on pairs and looser ones on triples. The bases are jun-cc-pV(n+d)Z for H, B to F and Al to Cl, cc-pwCVnZ for the d block, and aug-cc-pwCVnZ less its highest diffuse shell for the heavier p block, with core potentials from Cu on. The d block's outer cores and the heavier p block's d shells are correlated, and other cores are frozen. On 14 small reactions of ours, the local approximation was 0.014 eV (0.6% of their mean size) from canonical CCSD(T) on average, and at most 0.04 eV (3%), and bound every complex a little too weakly.", "water": "With outer waters, a water molecule's chemical potential is the step from (H₂O)₁₂ to (H₂O)₁₃, by the means of about 16 searches of each. Without them, it's that of one molecule in the continuum, at 55.34 mol/L.", "properties": "Charges, spins and Wiberg's bond orders are of ωB97M-V's orbitals in SMD, in intrinsic atomic orbitals that are built on the free atoms' Hartree–Fock orbitals. The frontier levels are that calculation's too, where the lowest empty one is often a diffuse state, and the dipole is about the centre of mass.", "tests": "Of 464 species that were searched again with twice the starts, 13 came out over 14 kJ/mol lower with outer waters, which is 2.5 powers of ten in a constant, and 13 as much higher. The largest fall was 25 kJ/mol. Of 925 searches of outer waters on ions that had several, 1 ended over 25 kJ/mol above their middle one, or the lower of two. Such a stray is left out, but wouldn't be noticed in a complex with a ligand, which nearly always has only one. In 189 reactions with no outer waters, ωB97M-V/def2-QZVPPD was 2.9 kJ/mol from the main method on average (4.2% of their free energies' mean size). In 189 reactions with no outer waters, ωB97M-V by Psi4 was 0.9 kJ/mol from the main method on average (1.3% of their free energies' mean size).", "runs": "The runs below include those on rival forms, whose warnings needn't apply to the forms that are used."}, "results": [{"model": "with 12 outer waters", "equation": "[Ga(H₂O)₆]³⁺ + C₆H₄O₂²⁻ ⇌ [Ga(C₆H₄O₂)(H₂O)₄]⁺ + 2 H₂O", "known_error": "Against 553 binding constants that were measured, or follow from measured constants, ωB97M-V's values with 12 outer waters were 2.5 powers of ten off on average (50% of their mean size), with a mean error of +1.8. The other methods' average misses were: PBE0-D3(BJ) 3.3, r²SCAN-D4 2.9, CCSD(T) 2.5 (on 131). Between like-charged cases that differ only in the ion or the ligand, the 2741 changes were off by 67% of their measured mean size, and 92% of the 1754 of a power of ten or more had the right sign. Within one oxidation state, the 2708 changes were off by 67% of their measured mean size, and 92% of the 1736 of a power of ten or more had the right sign. The check of ωB97M-V, whose marks were 2 powers of ten, 50% and 85%, was missed. For the 172 with a ligand that we class, like this one, as binding by two donors, the mean error was +2.3, with a standard deviation of 1.8. For the 22 with this case's charges, the mean error was +1.6, with a standard deviation of 1.7. For the 7 with this ion, the mean error was +3.3, with a standard deviation of 3.2. For the 9 with this ligand, the mean error was +2.7, with a standard deviation of 2.2.", "scatter": "Independent searches of one solute's outer waters scatter by about 6 kJ/mol, which here is a standard deviation of about 1.3 in the value.", "log₁₀ K of binding": {"ωB97M-V": 22.2, "PBE0-D3(BJ)": 21.6, "r²SCAN-D4": 20.0, "CCSD(T)": 24.1}, "agreement": "The 4 methods agree in sign, and span 4.1, or 18% of ωB97M-V's value. They share the structures and the model of the water, whose errors aren't in that spread."}, {"model": "with no outer waters", "equation": "[Ga(H₂O)₆]³⁺ + C₆H₄O₂²⁻ ⇌ [Ga(C₆H₄O₂)(H₂O)₄]⁺ + 2 H₂O", "known_error": "Against 553 binding constants that were measured, or follow from measured constants, ωB97M-V's values with no outer waters were 9.3 powers of ten off on average (185% of their mean size), with a mean error of +9.3. The other methods' average misses were: PBE0-D3(BJ) 10.0, r²SCAN-D4 10.1, LC-ωPBE-D3(BJ) 10.4, CCSD(T) 9.1 (on 188). Between like-charged cases that differ only in the ion or the ligand, the 2741 changes were off by 121% of their measured mean size, and 93% of the 1754 of a power of ten or more had the right sign. Within one oxidation state, the 2708 changes were off by 120% of their measured mean size, and 93% of the 1736 of a power of ten or more had the right sign. The check of ωB97M-V, whose marks were 2 powers of ten, 50% and 85%, was missed. For the 172 with a ligand that we class, like this one, as binding by two donors, the mean error was +9.8, with a standard deviation of 4.6. For the 22 with this case's charges, the mean error was +14.4, with a standard deviation of 6.3. For the 7 with this ion, the mean error was +16.2, with a standard deviation of 8.6. For the 9 with this ligand, the mean error was +15.7, with a standard deviation of 6.3.", "log₁₀ K of binding": {"ωB97M-V": 43.7, "PBE0-D3(BJ)": 43.1, "r²SCAN-D4": 42.5, "LC-ωPBE-D3(BJ)": 44.4, "CCSD(T)": 45.7}, "agreement": "The 5 methods agree in sign, and span 3.2, or 7% of ωB97M-V's value. They share the structures and the model of the water, whose errors aren't in that spread.", "in_another_continuum": {"ωB97M-V in C-PCM": 61.1}}], "free_energy's_parts_kJ_per_mol": {"ωB97M-V energy in a vacuum": -2674.8, "ωB97M-V SMD solvation": 2442.1, "B3LYP-D4 nuclear motion, with spin and symmetry": -16.7, "total with no outer waters": -249.5, "ωB97M-V change to the model with outer waters": 122.9, "total with 12 outer waters": -126.6}, "species": [{"species": "[Ga(H₂O)₆]³⁺", "spin": "singlet", "coordination_number": 6, "shape": "octahedral", "bonds_to_the_centre": [{"donor": "H₂O", "B3LYP-D4_lengths_Å": [1.991, 1.992, 1.993, 1.997, 1.997, 1.997], "ωB97M-V_bond_orders": [0.4, 0.4, 0.4, 0.41, 0.41, 0.41]}], "ωB97M-V_charges_e": {"Ga": 1.45, "H₂O, on average": 0.26}, "most_positive_proton": {"on": "O", "ωB97M-V_charge_e": 0.459, "B3LYP-D4_bond_length_Å": 0.974}, "ωB97M-V_levels_eV": {"highest filled": -13.334, "lowest empty": 0.024}, "ωB97M-V_dipole_D": 5.44, "ωB97M-V_SMD_solvation_energy_kJ_per_mol": -2002.0, "CCSD_T1_diagnostic": 0.0099, "B3LYP-D4_zero_point_energy_kJ_per_mol": 399.4, "symmetry_number": 24, "searched": {"relaxations by the learned potential": 264, "constitutions ranked by DFT": 7, "forms that DFT began to relax": 4}, "its_clusters_with_outer_waters": [{"hydrogen_bonds_given_to_the_outer_waters": 12, "hydrogen_bonds_taken_from_them": 1, "ωB97M-V_charge_on_them_e": 1.03, "B3LYP-D4_bonds_to_the_centre_Å": {"H₂O": [1.981, 1.985, 1.989, 1.994, 2.031, 2.034]}, "ωB97M-V_chemical_potential_less_that_with_no_outer_waters_kJ_per_mol": -91.6}, {"hydrogen_bonds_given_to_the_outer_waters": 12, "hydrogen_bonds_taken_from_them": 2, "ωB97M-V_charge_on_them_e": 1.04, "B3LYP-D4_bonds_to_the_centre_Å": {"H₂O": [1.981, 1.982, 1.991, 1.997, 2.013, 2.026]}, "ωB97M-V_chemical_potential_less_that_with_no_outer_waters_kJ_per_mol": -92.7}, {"hydrogen_bonds_given_to_the_outer_waters": 12, "hydrogen_bonds_taken_from_them": 1, "ωB97M-V_charge_on_them_e": 1.04, "B3LYP-D4_bonds_to_the_centre_Å": {"H₂O": [1.988, 1.988, 1.991, 1.993, 2.008, 2.031]}, "ωB97M-V_chemical_potential_less_that_with_no_outer_waters_kJ_per_mol": -103.5}]}, {"species": "C₆H₄O₂²⁻", "spin": "singlet", "ωB97M-V_most_negative_donor's_charge_e": -0.92, "ωB97M-V_levels_eV": {"highest filled": -6.271, "lowest empty": 1.374}, "ωB97M-V_dipole_D": 12.17, "ωB97M-V_SMD_solvation_energy_kJ_per_mol": -926.7, "CCSD_T1_diagnostic": 0.017, "B3LYP-D4_zero_point_energy_kJ_per_mol": 218.0, "symmetry_number": 2, "searched": {"relaxations by the learned potential": 132, "constitutions ranked by DFT": 1, "forms that DFT began to relax": 3}, "its_clusters_with_outer_waters": [{"hydrogen_bonds_given_to_the_outer_waters": 0, "hydrogen_bonds_taken_from_them": 6, "ωB97M-V_charge_on_them_e": -0.68, "ωB97M-V_chemical_potential_less_that_with_no_outer_waters_kJ_per_mol": -67.7}, {"hydrogen_bonds_given_to_the_outer_waters": 0, "hydrogen_bonds_taken_from_them": 6, "ωB97M-V_charge_on_them_e": -0.68, "ωB97M-V_chemical_potential_less_that_with_no_outer_waters_kJ_per_mol": -67.4}, {"hydrogen_bonds_given_to_the_outer_waters": 0, "hydrogen_bonds_taken_from_them": 6, "ωB97M-V_charge_on_them_e": -0.65, "ωB97M-V_chemical_potential_less_that_with_no_outer_waters_kJ_per_mol": -65.4}]}, {"species": "[Ga(C₆H₄O₂)(H₂O)₄]⁺", "spin": "singlet", "coordination_number": 6, "shape": "octahedral", "opposite_each_other": ["H₂O and H₂O", "H₂O and phenolic O of C₆H₄O₂", "H₂O and phenolic O of C₆H₄O₂"], "bonds_to_the_centre": [{"donor": "phenolic O of C₆H₄O₂", "B3LYP-D4_lengths_Å": [1.907, 1.909], "ωB97M-V_bond_orders": [0.54, 0.54]}, {"donor": "H₂O", "B3LYP-D4_lengths_Å": [2.03, 2.046, 2.07, 2.09], "ωB97M-V_bond_orders": [0.37, 0.36, 0.34, 0.33]}], "ωB97M-V_charges_e": {"Ga": 1.34, "C₆H₄O₂": -1.24, "H₂O, on average": 0.23}, "most_positive_proton": {"on": "O", "ωB97M-V_charge_e": 0.451, "B3LYP-D4_bond_length_Å": 0.973}, "ωB97M-V_levels_eV": {"highest filled": -7.664, "lowest empty": 0.34}, "ωB97M-V_dipole_D": 18.94, "ωB97M-V_SMD_solvation_energy_kJ_per_mol": -425.0, "CCSD_T1_diagnostic": 0.0122, "B3LYP-D4_zero_point_energy_kJ_per_mol": 492.6, "symmetry_number": 2, "searched": {"relaxations by the learned potential": 528, "constitutions ranked by DFT": 47, "forms that DFT began to relax": 13}, "other_forms": [{"form": "[Ga(C₆H₅O₂)(OH)(H₂O)₄]⁺", "spin": "singlet", "shape": "octahedral", "donors": {"phenolic O of C₆H₅O₂": 1, "H₂O": 4, "OH": 1}, "the_ligands'_movable_protons_are_on": {"phenolic O": 1}, "free_energy_above_it_with_no_outer_waters_kJ_per_mol": {"ωB97M-V": 29.8, "PBE0-D3(BJ)": 32.5, "r²SCAN-D4": 31.7, "LC-ωPBE-D3(BJ)": 34.8}}], "B3LYP-D4_harmonic_wavenumbers_cm⁻¹": "37 67 84 104 118 129 142 146 166 179 185 187 203 236 273 290 307 325 350 356 410 471 480 495 505 519 554 560 582 650 654 664 679 703 725 757 759 806 871 872 946 986 1041 1107 1143 1218 1274 1287 1364 1479 1511 1581 1582 1584 1588 1621 1635 3167 3174 3182 3192 3721 3723 3724 3728 3794 3797 3797 3800", "B3LYP-D4_atoms_Å": "Ga 0.000 0.000 0.000; O -1.590 -0.034 -1.053; C -2.485 0.828 -0.517; C -3.746 1.060 -1.069; C -4.625 1.971 -0.460; C -4.241 2.648 0.701; C -2.975 2.422 1.265; C -2.092 1.519 0.667; O -0.859 1.254 1.154; H -4.034 0.524 -1.978; H -5.611 2.146 -0.900; H -4.924 3.357 1.176; H -2.663 2.946 2.173; O 1.009 -1.320 -1.193; O 0.923 1.424 -1.220; O 1.683 0.033 1.134; O -0.526 -1.653 1.130; H 2.530 0.035 0.655; H 1.216 -0.989 -2.084; H 1.365 2.145 -0.739; H -1.308 -2.120 0.787; H 0.156 -2.332 1.276; H 0.574 -2.182 -1.314; H 0.292 1.854 -1.823; H 1.723 0.767 1.772", "its_clusters_with_outer_waters": [{"hydrogen_bonds_given_to_the_outer_waters": 8, "hydrogen_bonds_taken_from_them": 6, "ωB97M-V_charge_on_them_e": 0.36, "B3LYP-D4_bonds_to_the_centre_Å": {"phenolic O of C₆H₄O₂": [1.955, 1.962], "H₂O": [1.989, 2.026, 2.038, 2.053]}, "ωB97M-V_chemical_potential_less_that_with_no_outer_waters_kJ_per_mol": -57.9}], "the_first_cluster's_B3LYP-D4_atoms_Å": "Ga 0.000 0.000 0.000; O -1.764 -0.313 -0.800; C -2.690 0.476 -0.199; C -4.010 0.572 -0.643; C -4.912 1.415 0.026; C -4.491 2.156 1.134; C -3.166 2.062 1.586; C -2.263 1.224 0.927; O -0.973 1.073 1.313; H -4.323 -0.012 -1.512; H -5.944 1.488 -0.325; H -5.192 2.814 1.654; H -2.825 2.635 2.452; O 0.934 -1.146 -1.386; O 0.343 1.627 -1.204; O 1.780 0.390 0.798; O -0.189 -1.675 1.146; H 2.478 -0.284 0.606; H 1.052 -0.695 -2.265; H 0.802 2.390 -0.741; H -0.843 -2.322 0.798; H 0.617 -2.167 1.463; H 0.540 -2.053 -1.573; H -0.462 2.017 -1.649; H 1.917 0.709 1.738; O -1.073 -0.013 3.833; H -1.018 0.355 2.917; H -1.826 -0.621 3.811; O -0.068 -3.519 -1.927; H 0.480 -4.227 -1.556; H -0.888 -3.507 -1.378; O 2.278 1.189 3.272; H 3.226 1.337 3.412; H 2.047 0.350 3.761; O 1.112 0.356 -3.591; H 1.093 1.119 -2.981; H 1.929 0.437 -4.106; O 0.393 3.108 2.459; H 1.085 2.574 2.900; H -0.191 2.414 2.060; O 1.394 -1.118 4.308; H 0.460 -0.839 4.140; H 1.614 -1.743 3.586; O 1.456 3.689 0.034; H 2.422 3.620 0.085; H 1.133 3.550 0.965; O 2.027 -2.805 2.099; H 2.665 -2.538 1.397; H 2.077 -3.771 2.160; O -2.155 -2.917 -0.314; H -3.052 -3.218 -0.109; H -2.218 -1.966 -0.590; O 3.341 -1.658 -0.006; H 2.718 -1.682 -0.761; H 4.234 -1.610 -0.379; O -1.750 2.594 -2.581; H -1.430 3.215 -3.253; H -1.880 1.739 -3.060; O -1.782 -0.012 -3.498; H -0.838 -0.016 -3.741; H -1.780 -0.222 -2.530"}], "run_times": ["a search by a learned potential (OrbMol-v2, with a cheap continuum), with single points by B3LYP-D4 in C-PCM water in PySCF, 4 runs (3 to 28 atoms): 18 to 703 s each on 8 vCPUs (AMD EPYC).", "relaxation of the likeliest forms by B3LYP-D4 in C-PCM water, in PySCF, 3 runs (19 to 28 atoms): 287 to 1,196 s each on 8 vCPUs (AMD EPYC, Intel Xeon).", "a search by a learned potential (OrbMol-v2, with a cheap continuum), with single points and forces by B3LYP-D4 in C-PCM water in PySCF, 3 runs (22 to 28 atoms): 124 to 888 s each on 8 vCPUs (AMD EPYC, Intel Xeon).", "relaxation of the likeliest forms by B3LYP-D4 in C-PCM water, in PySCF, 2 runs (3 to 12 atoms): 17 to 85 s each on 4 vCPUs (AMD EPYC).", "vibrations by B3LYP-D4 in C-PCM water, in PySCF, 2 runs (3 to 12 atoms): 5 to 221 s each on 4 vCPUs (AMD EPYC).", "def2-TZVPD single points in PySCF, in four functionals in SMD water, and in ωB97M-V also in C-PCM and a vacuum, 5 runs (3 to 19 atoms): 11 to 355 s each on 4 vCPUs (AMD EPYC, Intel Xeon).", "vibrations by B3LYP-D4 in C-PCM water, in PySCF, 3 runs (19 to 28 atoms): 291 to 1,390 s each on 16 vCPUs (AMD EPYC, Intel Xeon).", "a search of outer waters by a learned potential (OrbMol-v2, with a cheap continuum), 7 runs (48 to 61 atoms): 715 to 1,559 s each on 32 vCPUs (AMD EPYC, Intel Xeon).", "relaxation with outer waters by B3LYP-D4 in C-PCM water, in PySCF, 7 runs (48 to 61 atoms): 545 to 1,096 s each on 16 vCPUs (AMD EPYC, Intel Xeon).", "vibrations with outer waters by B3LYP-D4 in C-PCM water, in PySCF, 15 runs (48 to 61 atoms): 985 to 2,632 s each on 32 vCPUs (AMD EPYC, Intel Xeon).", "def2-TZVPD single points in PySCF, in three functionals in SMD water, 6 runs (48 to 55 atoms): 778 to 1,150 s each on 16 vCPUs (AMD EPYC, Intel Xeon).", "def2-TZVPD single points in PySCF, in four functionals in SMD water, and in ωB97M-V also in C-PCM and a vacuum, 5 runs (25 to 28 atoms): 470 to 738 s each on 8 vCPUs (AMD EPYC).", "def2-TZVPD single points in PySCF, in three functionals in SMD water (61 atoms): 1,162 s on 32 vCPUs (AMD EPYC)."]}